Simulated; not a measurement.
{"formula": "Cs2ReI4Br2", "space_group": "C2/m", "property": "relaxed structure and formation energy", "method": {"name": "r²SCAN+rVV10", "program": "our DFT code"}, "notes": ["The values with spin–orbit coupling rest on a further run, with no atom moved and the spins started along c. All the others leave it out. In our tests on six compounds, our DFT code and VASP differed by 0.01 eV per atom on average in the coupling's effect on the formation energy.", "The hull is built from a list of measured and predicted phases of these elements, in the same method. Most of those were relaxed by a learned potential and then loosely by DFT, which in a few left the potential's cell as it was.", "In our tests the cohesive energies of 22 transition metals missed by 0.4 eV per atom on average, and a compound carries its elements' errors in proportion.", "The formation energy is relative to bcc Cs, hcp Re, solid I₂ and solid Br₂.", "Our list of phases has no other structure of this formula, so none was compared.", "Its gap is called direct or indirect in the zone of the magnetic cell, which is twice as large as the crystal's primitive cell and folds its bands.", "Without a U, the gap in r²SCAN+rVV10 of a compound with moments on an open d shell can be several times too narrow.", "With spin–orbit coupling a gap in r²SCAN+rVV10 is usually too narrow, so it needn't be nearer the real one than the gap without.", "The magnetic orders were compared without spin–orbit coupling, which is strong on Re, and can change which is lowest.", "r²SCAN+rVV10 can choose the wrong magnetic order, or give one to a crystal that really has none."], "values": {"formation_energy_eV_per_atom": -0.984, "energy_above_hull_meV_per_atom": 40, "cohesive_energy_eV_per_atom": 3.02, "band_gap_eV": 1.56, "gap_is_direct": false, "least_direct_gap_eV": 1.6, "density_g_per_cm3": 5.3, "volume_Å3_per_atom": 38.97, "magnetic_order": "antiferromagnetic", "kind_of_order_is_decided_in_this_method": true, "net_moment_μB_per_formula_unit": 0.0, "formation_energy_with_spin_orbit_eV_per_atom": -0.968, "band_gap_with_spin_orbit_eV": 1.37, "dimensions_of_bonding": 3, "is_polar": false, "nearest_neighbours_Å": {"Re–Br": 2.51, "Re–I": 2.74, "Cs–Br": 3.65}, "neighbours": {"Cs": "3 Br (1 at 3.65 and 2 at 3.93 Å) and 8 I at 3.91 to 4.03 Å", "Re": "2 Br at 2.51 Å and 4 I at 2.74 Å [ReBr₂I₄ octahedron]", "I": "1 Re at 2.74 Å and 4 Cs at 3.91 to 4.03 Å", "Br": "1 Re at 2.51 Å and 3 Cs (1 at 3.65 and 2 at 3.93 Å)"}, "lowest_mixture_of_other_formulas": [{"formula": "Cs2ReI6", "space_group": "Fm-3m", "share_of_atoms": 0.667, "formation_energy_eV_per_atom": -0.898, "structure_is_by_analogy": true}, {"formula": "Cs2ReBr6", "space_group": "Fm-3m", "share_of_atoms": 0.333, "formation_energy_eV_per_atom": -1.277, "structure_is_by_analogy": true}], "energy_above_that_mixture_meV_per_atom": 40}, "structure": {"cell": {"a": 13.652, "b": 7.847, "c": 6.794, "beta": 105.48}, "sites": [["Cs", "4i", 0.3559, 0, 0.2196], ["Re", "2a", 0, 0, 0], ["I", "8j", 0.1105, 0.2449, 0.2518], ["Br", "4i", 0.1274, 0, 0.7927]], "relaxed_in": "r²SCAN+rVV10", "before_relaxation": {"source": "a calculated one from the Alexandria database", "space_group": "C2/m", "cell": {"a": 14.093, "b": 8.044, "c": 7.162, "beta": 102.71}, "sites": [["Cs", "4i", 0.35, 0, 0.2119], ["Re", "2a", 0, 0, 0], ["I", "8j", 0.1009, 0.241, 0.2375], ["Br", "4i", 0.1304, 0, 0.8071]]}}, "notes_on_the_results": {"notes": ["DFT reaches this structure both by itself and after a learned potential has taken the relaxation's first steps. No distortion of lower symmetry was looked for, except any that an order of spins or orbitals brings, so the crystal may be unstable against one."], "on_the_method": {"known_error": "On compounds with a large volume per atom in our tests, it missed measured formation enthalpies by 0.06 eV per atom and volumes by 1.7% on average. Its competing phases and elements may have used any of our builds. Put on one zero, their energies agreed within 0.13 meV per atom in nine of ten, but about one magnetic run in fifty ended in another state."}}, "run_times": {"relaxation_and_ground_state": ["The learned potential PET-MAD, first guess at the structure, which DFT may not use (9 atoms): 16 s on 4 vCPUs (AMD EPYC).", "Our DFT code, r²SCAN+rVV10 single point, 12 runs: from 11 s (9 atoms, 24 k-points, light settings) to 51 s (18 atoms, 12 k-points, spin-polarised, light settings) on 4 vCPUs (Intel Xeon), summing to 5.2 min.", "Our DFT code, r²SCAN+rVV10 single point, 7 runs (18 atoms, spin-polarised, light settings): from 10 s (15 k-points) to 14 s (24 k-points) on 16 vCPUs (Intel Xeon), summing to 79 s.", "Our DFT code, r²SCAN+rVV10 relaxation, 7 runs (spin-polarised): from 9 s (9 atoms, 24 k-points, 2 steps) to 52 s (18 atoms, 72 k-points, 4 steps) on 16 vCPUs (Intel Xeon), summing to 2.6 min.", "Our DFT code, r²SCAN+rVV10 single point with band energies, 3 runs (18 atoms, spin-polarised): from 15 s (12 k-points, bands at 11 k-points) to 87 s (72 k-points, bands at 60 k-points) on 16 vCPUs (Intel Xeon), summing to 3.0 min.", "Our DFT code, r²SCAN+rVV10+SOC single point with band energies, 2 runs (18 atoms, 12 k-points): 57 s (bands at 11 k-points) and 61 s (with a search for the band edges over many further k-points) on 16 vCPUs (Intel Xeon).", "Together these used 2.7 vCPU-hours."]}}